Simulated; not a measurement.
{"formula": "Sr6Cr9O2S22", "space_group": "R-3", "property": "relaxed structure and formation energy", "method": {"name": "r²SCAN", "program": "dft", "known_error": "On magnetic metals in our tests, it missed measured formation enthalpies by 0.08 eV per atom and volumes by 2% on average. Its competing phases and elements may have used any of our builds. Put on one zero, their energies agreed within 0.13 meV per atom in nine of ten, but about one magnetic run in fifty ended in another state."}, "notes": ["A learned potential took the relaxation's first steps, and DFT finished it. No distortion of lower symmetry was looked for, except any that an order of spins or orbitals brings, so the crystal may be unstable against one.", "The hull is built from a list of measured and predicted phases of these elements, in the same method. Most of those were relaxed by a learned potential and then loosely by DFT, which in a few left the potential's cell as it was.", "In our tests the cohesive energies of 22 transition metals missed by 0.4 eV per atom on average, and a compound carries its elements' errors in proportion.", "The states at the Fermi level are averaged over about 0.1 eV.", "A label such as Cr1 counts that element's sites, in the structure's order.", "Our list of phases has no other structure of this formula, so none was compared.", "Without a U, r²SCAN can turn an insulating sulfide or selenide with moments into a metal, as r²SCAN did GaV₄S₈ in our tests, though most such metals had no gap in HSE06 either.", "r²SCAN can give a metal moments that are too large, or that the real one lacks, and can choose the wrong order."], "caution": "Some of these results are doubtful; see the notes after them.", "values": {"formation_energy_eV_per_atom": -1.431, "energy_above_hull_meV_per_atom": 53, "cohesive_energy_eV_per_atom": 4.32, "band_gap_eV": 0.0, "states_at_fermi_level_per_eV_per_atom": 0.54, "unenhanced_sommerfeld_coefficient_mJ_per_K2_per_mol_of_atoms": 1.27, "density_g_per_cm3": 3.56, "volume_Å3_per_atom": 20.68, "magnetic_order": "ferromagnetic", "kind_of_order_is_decided_in_this_method": false, "net_moment_μB_per_formula_unit": 20.0, "dimensions_of_bonding": 3, "is_polar": false, "nearest_neighbours_Å": {"Cr–O": 1.7, "S–S": 2.09, "Cr–S": 2.13, "Sr–O": 2.66}, "neighbours": {"Sr": "1 O at 2.66 Å, 7 S (6 at 3.02 to 3.14 and 1 at 3.61 Å) and 1 Cr at 3.49 Å [2 more S at 3.81 to 3.83 Å]", "Cr1 and Cr3": "6 S at 2.37 to 2.40 Å [CrS₆ octahedron, angles 87 to 93°]", "Cr2": "1 O at 1.70 Å and 3 S at 2.13 Å [CrOS₃ tetrahedron]", "O": "1 Cr at 1.70 Å and 3 Sr at 2.66 Å", "S1": "3 Cr at 2.37 Å", "S2": "1 S at 2.09 Å and 3 Sr at 3.12 Å", "S3": "1 Cr at 2.13 Å and 4 Sr (3 at 3.10 to 3.14 and 1 at 3.61 Å)", "S4 and S5": "3 Cr at 2.37 to 2.40 Å and 1 Sr at 3.02 to 3.04 Å"}, "shortest_distances_of_other_pairs_Å": {"Cr–Cr": 3.29}, "lowest_mixture_of_other_formulas": [{"formula": "Cr2S3", "space_group": "R-3", "share_of_atoms": 0.577, "formation_energy_eV_per_atom": -1.044, "structure_is_from": "the Materials Project"}, {"formula": "SrS", "space_group": "Fm-3m", "share_of_atoms": 0.282, "formation_energy_eV_per_atom": -2.464, "structure_is_from": "the Materials Project"}, {"formula": "SrSO4", "space_group": "Pnma", "share_of_atoms": 0.077, "formation_energy_eV_per_atom": -2.422, "structure_is_from": "the Materials Project"}, {"formula": "S", "share_of_atoms": 0.064}], "energy_above_that_mixture_meV_per_atom": 53}, "structure": {"cell": {"a": 8.997, "c": 34.511}, "sites": [["Sr", "18f", 0.0285, 0.4011, 0.8887], ["Cr", "3a", 0, 0, 0], ["Cr", "6c", 0, 0, 0.1542], ["Cr", "18f", 0.0473, 0.8165, 0.6656], ["O", "6c", 0, 0, 0.2034], ["S", "6c", 0, 0, 0.3754], ["S", "6c", 0, 0, 0.4698], ["S", "18f", 0.0176, 0.2317, 0.1339], ["S", "18f", 0.0469, 0.8081, 0.2941], ["S", "18f", 0.0446, 0.8057, 0.0377]], "relaxed_in": "r²SCAN", "before_relaxation": {"source": "a guess, made by putting other elements into another crystal's structure, and relaxing or resizing it with learned potentials", "space_group": "R-3", "cell": {"a": 8.966, "c": 34.933}, "sites": [["Sr", "18f", 0.0272, 0.4021, 0.8892], ["Cr", "3a", 0, 0, 0], ["Cr", "6c", 0, 0, 0.155], ["Cr", "18f", 0.0458, 0.8112, 0.6658], ["O", "6c", 0, 0, 0.2037], ["S", "6c", 0, 0, 0.3742], ["S", "6c", 0, 0, 0.4702], ["S", "18f", 0.0172, 0.2309, 0.1345], ["S", "18f", 0.045, 0.8084, 0.2941], ["S", "18f", 0.0471, 0.8078, 0.038]]}}, "notes_on_the_results": {"notes": ["Through its 1 O and 7 S, Sr shares edges with 7 Sr and 3 Cr, and corners with 2 Sr and 5 Cr. Through its 6 S, Cr1 shares edges with 6 Cr, and corners with 6 Sr. Through its 1 O and 3 S, Cr2 shares edges with 6 Sr, and corners with 3 Sr. Through its 6 S, Cr3 shares edges with 1 Sr and 6 Cr, and corners with 3 Sr.", "The formation energy is relative to fcc Sr (ferromagnetic in r²SCAN, unlike the real metal; the moments lower that metal by about 8 meV per Sr atom), antiferromagnetic bcc Cr, O₂ molecules and orthorhombic S₈.", "The relaxed crystal is itself among the listed phases, one built by analogy with a form of Sr₆V₉O₂S₂₂.", "The magnetic order is undecided, since the lowest states are too close to rank with confidence.", "The Cr ions lie on a symmetry axis and, by a rough count from the net moment, may have their d level partly filled. Uniform strains that split it led to no clearly lower state, but no run started from a Jahn–Teller distortion that alternates from ion to ion. So r²SCAN could have missed a gap that needs such a distortion, or an order of the orbitals or charges.", "Its Fermi level lies about 0.3 eV below a gap of about 1.0 eV, with 5 holes between them for every 39 atoms."]}, "run_times": {"relaxation_and_ground_state": ["The learned potential PET-OMat, first guess at the structure, which DFT may not use (39 atoms): 13 s on 4 vCPUs (AMD EPYC).", "r²SCAN single point, 33 runs: from 11 s (39 atoms, 16 k-points, spin-polarised) to 22 min (156 atoms, 64 k-points, spin-polarised, light settings) on 16 vCPUs (AMD EPYC), summing to 74 min.", "r²SCAN single point (156 atoms, 64 k-points, spin-polarised): 27 min on 32 vCPUs (Intel Xeon).", "r²SCAN relaxation, 4 runs (spin-polarised): from 83 s (39 atoms, 81 k-points, 7 steps) to 14 min (156 atoms, 18 k-points, 8 steps) on 16 vCPUs (AMD EPYC), summing to 30 min.", "r²SCAN single point, 3 runs (spin-polarised, light settings): from 1.8 min to 2.1 min (both of those: 78 atoms, 49 k-points) on 16 vCPUs (AMD EPYC), summing to 5.7 min.", "r²SCAN single point with band energies, 2 runs (39 atoms, 256 k-points, spin-polarised): 1.9 min (bands at 26 k-points) and 2.3 min (bands at 68 k-points) on 16 vCPUs (AMD EPYC).", "Together these used 45 vCPU-hours."]}}